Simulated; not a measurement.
{"what": "The passage of one In atom through monolayer 1H-WSe₂ with two neighbouring empty Se columns.", "series": ["Metals through monolayer 1H-WSe₂ with two neighbouring empty Se columns (the metal changes)", "In through openings in monolayer 1H-WSe₂ (the opening changes)"], "method": "Plane-wave PAW DFT in our DFT code, with a smooth cutoff about 450 eV, Gaussian smearing of 0.01 eV, a dipole correction and a search for lower electronic states at each minimum and top. Structures, and every value that names no other method, are from r²SCAN+rVV10 on Γ alone, at its own lattice constant. The values of HSE06+rVV10, rev-vdW-DF2, RPBE are single points at those structures, and not their own minima or saddles. HSE06's rVV10 has our DFT code's own fitted damping. RPBE has no dispersion. Each value under energies includes the change that r²SCAN+rVV10 gave on a Γ-centred 3×3 k-mesh. The periodic cell is neutral, with one guest, and the sheet free-standing, with no substrate, metal film or field. Energies are static, with no zero-point or thermal terms, and with collinear spin and no spin–orbit coupling.", "search": "The learned potential PET-MAD-S 1.6 proposed the structures: it dropped the atom on up to ten spots of each face (or of one, where they're alike) and put it at 16 random places in the sheet, all within 3.1 Å of the defect's middle, and relaxed 13 ways through, of which 3 had their minima relaxed in DFT. The minima and tops given here were then relaxed in r²SCAN+rVV10, with every atom free and the cell fixed, the tops by a climbing elastic band. The atom was also dropped into the widest channel in r²SCAN+rVV10 itself. The path is the lowest over all those hops, which may be joined through copies by symmetry. Hops that looked far lower than the highest weren't climbed. No path was tried on which the atom stays behind in place of one of the sheet's, so a lower route may exist. The landings and the path were chosen on the coarser k-mesh. In choosing the deepest minimum, one more within 0.15 eV of the lowest was also compared on the finer one.", "lab_check": "The barriers are unchecked, as we found no measured one for a metal's passage through a known opening. Against related measurements, mostly on supported sheets or bulk crystals, r²SCAN+rVV10 missed two of our marks. Taking a top under the free atom's energy plus 0.3 eV as passable, it gave 4 of 5 reported outcomes (3 of them inferred with DFT's help), but not the only one that was blocked, Au at bilayer silica. For K on graphene it gave a binding 46% (0.46 eV) stronger, and a height just over 7% lower, than those on graphite, against marks of 25% and 7%. It met our marks on 6 bond lengths in graphene's holes (1.2% off on average; 4 are EXAFS fits of N-doped carbon powders) and on adatoms' sites and magnetism (5 of 6 right, but not Co's site).", "known_errors": "The search can miss a lower path or minimum. A second one, with other random starts and twice the effort, moved 5 of 58 random cases' barriers by over 0.1 eV: one down by 0.4 eV (53%), and four up by 8 to 14%. Another learned potential led DFT to a barrier over 0.1 eV lower in 2 of 27 (by 4 to 5%), and to such a deeper minimum in 1 of 28 (by 7% of its binding). Cells about twice as large moved 10 barriers by 0.05 eV on average (1.5% of their mean, but 45% of the smallest), and their binding energies by up to 7%, though the cases that depend most on the k-mesh weren't among them. In 4 cases VASP, on the same structures, differed by up to 0.02 eV in the barrier (at most 8%) and up to 0.13 eV in the binding energy (29% of that one).", "definitions": "A minimum counts if the guest has pulled none of the sheet's atoms from its place and lies within 3.9 Å of the defect's axis, or else only where no other was found. A landing is the lowest such one that an atom dropped from that side relaxed into, which can lie within the sheet, or at which the proposed paths stopped at over 2.2 Å from the middle on that side, if the way from there has the same top. A barrier is the path's top over that landing, so it leaves out the energy to get away again afterwards. The binding energy is the free atom's and the empty sheet's, less that of the deepest minimum that counts, which needn't lie on the path. A height is over the sheet's middle plane, as that lies about the atom. The solid metal is tetragonal In.", "empty_sheet": {"cell": "W27Se50", "unstrained_lattice_constant_A": 3.299, "faces_are_alike": true, "widest_straight_channel_radius_to_the_nuclei_A": 1.65, "cell_moment_muB": {"r²SCAN+rVV10": 0.0, "HSE06+rVV10": 0.0, "rev-vdW-DF2": 0.0, "RPBE": 0.0}, "highest_filled_and_lowest_empty_level_from_the_upper_vacuum_eV": {"r²SCAN+rVV10": [-5.37, -4.51], "HSE06+rVV10": [-5.61, -4.37]}, "about": "This is the lowest form that was found from starts near the plain cut. One whose atoms have hopped to other sites could be lower.", "largest_move_as_the_opening_relaxed_A": 0.38}, "free_atom_moment_muB": {"r²SCAN+rVV10": 1.0, "HSE06+rVV10": 1.0, "rev-vdW-DF2": 1.0, "RPBE": 1.0}, "outcome": "The highest hop stays outside the sheet, on one face, so the crossing itself is easier than the barrier. In r²SCAN+rVV10 the opening holds the atom 1.6 eV more tightly than the perfect sheet does, so getting away costs more than passing.", "energies": {"barrier_from_above_eV": {"r²SCAN+rVV10": 0.99, "HSE06+rVV10": 1.01, "rev-vdW-DF2": 1.23, "RPBE": 1.02}, "binding_energy_eV": {"r²SCAN+rVV10": 2.56, "HSE06+rVV10": 2.77, "rev-vdW-DF2": 2.36, "RPBE": 1.7}, "top_over_the_free_atom_eV": {"r²SCAN+rVV10": -1.57, "HSE06+rVV10": -1.76, "rev-vdW-DF2": -1.13, "RPBE": -0.68}, "deepest_minimum_over_the_solid_metal_eV": {"r²SCAN+rVV10": 0.08}, "top_over_the_solid_metal_eV": {"r²SCAN+rVV10": 1.08}, "deepest_minimum_over_an_adatom_on_the_perfect_sheet_eV": {"r²SCAN+rVV10": -1.65, "HSE06+rVV10": -1.85, "rev-vdW-DF2": -1.43, "RPBE": -1.31}, "top_over_an_adatom_on_the_perfect_sheet_eV": {"r²SCAN+rVV10": -0.65, "HSE06+rVV10": -0.84, "rev-vdW-DF2": -0.2, "RPBE": -0.29}}, "agreement": {"barrier_from_above": "The 4 functionals span 0.24 eV (24% of r²SCAN+rVV10's value), and agree on the sign.", "binding_energy": "The 4 functionals span 1.07 eV (42% of r²SCAN+rVV10's value), and agree on the sign.", "top_over_the_free_atom": "The 4 functionals span 1.08 eV (69% of r²SCAN+rVV10's value), and agree on the sign."}, "rates": {"about": "log₁₀ of the passages a second of an atom at the upper landing, by Arrhenius's law with an assumed, and not calculated, attempt frequency of 10¹³ per second. It leaves out getting away on the far side, and the atom's leaving by easier ways.", "at_100_C": {"r²SCAN+rVV10": -0.4, "HSE06+rVV10": -0.6, "rev-vdW-DF2": -3.6, "RPBE": -0.8, "spread_in_decades": 3.2}, "at_400_C": {"r²SCAN+rVV10": 5.6, "HSE06+rVV10": 5.4, "rev-vdW-DF2": 3.8, "RPBE": 5.4, "spread_in_decades": 1.8}}, "landing_from_above": {"height_A": 2.91, "nearest_neighbours_A": {"W": [3.25, 3.33]}, "guest_hirshfeld_moment_muB": 0.01, "guest_bader_charge_e": 0.48, "largest_move_of_a_sheet_atom_A": 0.22, "cell_moment_muB": {"r²SCAN+rVV10": 1.0, "HSE06+rVV10": 1.0, "rev-vdW-DF2": 1.0, "RPBE": 1.0}, "highest_filled_and_lowest_empty_level_from_the_upper_vacuum_eV": {"r²SCAN+rVV10": [-5.03, -4.54], "HSE06+rVV10": [-5.3, -4.4]}}, "top_of_the_path": {"height_A": 3.86, "nearest_neighbours_A": {"Se": [2.86, 2.92]}, "guest_hirshfeld_moment_muB": 0.01, "guest_bader_charge_e": 0.7, "sheet_bonds_opened": ["Se–W from 2.67 to 4.48 Å", "Se–W from 2.67 to 4.38 Å"], "sheet_bonds_made": ["Se–W from 3.69 to 2.54 Å", "Se–W from 3.69 to 2.54 Å"], "largest_move_of_a_sheet_atom_A": 1.58, "cell_moment_muB": {"r²SCAN+rVV10": 1.0, "HSE06+rVV10": 1.0, "rev-vdW-DF2": 1.0, "RPBE": 1.0}, "highest_filled_and_lowest_empty_level_from_the_upper_vacuum_eV": {"r²SCAN+rVV10": [-4.54, -4.01], "HSE06+rVV10": [-4.72, -3.85]}, "energy_of_bending_the_sheet_alone_eV": 0.27}, "path": {"about": "From above to below, in r²SCAN+rVV10, without the finer mesh. Energies count from the landing from above, and the images' include the smearing's entropy.", "steps": [{"minimum_eV": 0.0, "height_A": 2.91, "nearest_neighbours_A": {"W": [3.25, 3.33]}}, {"hop": "climbed", "top_eV": 0.72, "images_height_A": [2.91, 2.93, 2.89, 2.92, 3.0, 3.06, 3.17], "images_eV": [0.0, 0.26, 0.14, 0.39, 0.25, 0.72, 0.41], "images_cell_moment_muB": [1.0, 1.0, 1.0, 1.0, 1.0, 1.0, 1.0], "its_dips_relaxed": [{"minimum_eV": 0.07, "height_A": 2.81, "nearest_neighbours_A": {"W": [3.15, 3.29]}}, {"minimum_eV": 0.17, "height_A": 3.08, "nearest_neighbours_A": {"Se": [2.96, 3.1, 3.11], "W": [3.29, 3.4]}}]}, {"minimum_eV": 0.41, "height_A": 3.17, "nearest_neighbours_A": {"Se": [2.95, 3.19], "W": [3.42, 3.57, 3.6]}}, {"hop": "climbed", "top_eV": 0.96, "images_height_A": [3.17, 3.4, 3.77, 3.86, 3.49, 3.19, 2.81, 2.72, 2.69], "images_eV": [0.41, 0.56, 0.86, 0.96, 0.72, 0.49, 0.3, 0.72, 0.28], "images_cell_moment_muB": [1.0, 1.0, 1.0, 1.0, 1.0, 1.0, 1.0, 1.0, 1.0], "its_dips_relaxed": [{"minimum_eV": 0.28, "height_A": 2.7, "nearest_neighbours_A": {"Se": [2.89], "W": [3.1]}}]}, {"minimum_eV": 0.28, "height_A": 2.69, "nearest_neighbours_A": {"Se": [2.88], "W": [3.09]}}, {"hop": "climbed", "top_eV": 0.92, "images_height_A": [2.69, 1.99, 1.3, 0.65, 0.0, -0.82, -1.31, -1.99, -2.69], "images_eV": [0.28, 0.4, 0.45, 0.71, 0.92, 0.62, 0.45, 0.4, 0.28], "images_cell_moment_muB": [1.0, 1.0, 1.0, 1.0, 1.0, 1.0, 1.0, 1.0, 1.0]}, {"minimum_eV": 0.28, "height_A": -2.69, "nearest_neighbours_A": {"Se": [2.88], "W": [3.09]}}, {"hop": "a copy of another by symmetry", "top_eV": 0.96, "images_height_A": [-2.69, -2.72, -2.81, -3.19, -3.49, -3.86, -3.77, -3.4, -3.17], "images_eV": [0.28, 0.72, 0.3, 0.49, 0.72, 0.96, 0.86, 0.56, 0.41], "images_cell_moment_muB": [1.0, 1.0, 1.0, 1.0, 1.0, 1.0, 1.0, 1.0, 1.0], "its_dips_relaxed": [{"minimum_eV": 0.28, "height_A": -2.7, "nearest_neighbours_A": {"Se": [2.89], "W": [3.1]}}]}, {"minimum_eV": 0.41, "height_A": -3.17, "nearest_neighbours_A": {"Se": [2.95, 3.19], "W": [3.42, 3.57, 3.6]}}, {"hop": "a copy of another by symmetry", "top_eV": 0.72, "images_height_A": [-3.17, -3.06, -3.0, -2.92, -2.89, -2.93, -2.91], "images_eV": [0.41, 0.72, 0.25, 0.39, 0.14, 0.26, 0.0], "images_cell_moment_muB": [1.0, 1.0, 1.0, 1.0, 1.0, 1.0, 1.0], "its_dips_relaxed": [{"minimum_eV": 0.07, "height_A": -2.81, "nearest_neighbours_A": {"W": [3.15, 3.29]}}, {"minimum_eV": 0.17, "height_A": -3.08, "nearest_neighbours_A": {"Se": [2.96, 3.1, 3.11], "W": [3.29, 3.4]}}]}, {"minimum_eV": 0.0, "height_A": -2.91, "nearest_neighbours_A": {"W": [3.25, 3.33]}}], "crosses_this_far_from_the_axis_A": 3.1, "higher_paths_tops_eV": [1.03, 1.09, 1.4]}, "structures": {"about": "Cartesian positions in Å, from r²SCAN+rVV10, of the guest and of 24 of the sheet's atoms about its way.", "cell": [[14.846, 8.572, 0.0], [-14.846, 8.572, 0.0], [0.0, 0.0, 17.0]], "empty": ["W 2.13 -0.62 0.00", "Se 3.93 -1.40 1.64", "Se 3.93 -1.40 -1.64", "Se -3.95 1.44 1.66", "Se -3.95 1.44 -1.66", "W -0.66 -0.38 0.00", "W -2.23 2.23 0.00", "Se -2.43 4.16 1.64", "Se -2.43 4.16 -1.64", "W 0.53 2.15 0.00", "Se 2.18 1.26 1.67", "Se 2.18 1.26 -1.67", "W -0.82 5.17 0.00", "Se 0.76 4.10 1.64", "Se 0.76 4.10 -1.64", "W 3.99 2.30 0.00", "W 2.43 5.15 0.00", "Se 4.08 4.21 1.65", "Se 4.08 4.21 -1.65", "W -2.34 -3.18 0.00", "W 0.82 -3.04 0.00", "W -3.93 -0.43 0.00", "Se -2.17 -1.25 1.72", "Se -2.17 -1.25 -1.72"], "landing_from_above": ["In -0.79 1.51 2.91", "W 2.16 -0.61 0.02", "Se 3.95 -1.41 1.66", "Se 3.94 -1.40 -1.64", "Se -3.95 1.43 1.65", "Se -3.94 1.44 -1.65", "W -0.56 -0.57 -0.03", "W -2.20 2.29 0.00", "Se -2.43 4.20 1.65", "Se -2.42 4.19 -1.64", "W 0.50 2.23 0.03", "Se 2.21 1.28 1.68", "Se 2.17 1.27 -1.64", "W -0.82 5.21 0.01", "Se 0.77 4.17 1.67", "Se 0.76 4.13 -1.64", "W 3.99 2.31 0.01", "W 2.44 5.17 0.01", "Se 4.08 4.23 1.66", "Se 4.08 4.22 -1.65", "W -2.38 -3.23 -0.01", "W 0.80 -3.06 -0.01", "W -3.94 -0.45 0.00", "Se -2.18 -1.30 1.69", "Se -2.20 -1.30 -1.71"], "top_of_the_path": ["In 0.98 2.25 3.89", "W 2.11 -1.06 0.00", "Se 3.97 -1.35 1.65", "Se 3.96 -1.35 -1.66", "Se -4.03 1.50 1.70", "Se -4.02 1.50 -1.68", "W -0.96 0.05 0.01", "W -2.38 2.38 0.02", "Se -2.45 4.27 1.69", "Se -2.44 4.26 -1.66", "W 0.29 2.28 0.05", "Se 0.88 0.37 1.73", "Se 0.89 0.47 -1.67", "W -0.81 5.18 0.01", "Se 0.82 4.15 1.69", "Se 0.80 4.06 -1.64", "W 4.40 2.51 -0.01", "W 2.53 5.09 0.00", "Se 4.17 4.28 1.72", "Se 4.16 4.30 -1.73", "W -2.33 -3.19 0.00", "W 1.11 -3.27 -0.01", "W -4.00 -0.36 0.00", "Se -2.30 -1.27 1.69", "Se -2.29 -1.25 -1.68"]}, "run_times": ["relaxation with r²SCAN+rVV10 in our DFT code (3 atoms): 8 s on 8 vCPUs (AMD EPYC).", "starting structures, relaxed by the learned potential PET-MAD-S 1.6 (77 atoms): 65 s on 4 vCPUs (AMD EPYC).", "r²SCAN+rVV10 relaxations in our DFT code, with searches for lower electronic states, 29 runs (77 to 78 atoms): 145 to 890 s each on 16 vCPUs (AMD EPYC, AMD EPYC 9755, Intel Xeon).", "a search for resting places and paths, by the learned potential PET-MAD-S 1.6 (78 atoms): 1,627 s on 8 vCPUs (AMD EPYC).", "r²SCAN+rVV10 climbing elastic band in our DFT code, with a search for lower electronic states at its top, 9 runs (78 atoms): 1,348 to 5,704 s each on 16 vCPUs (AMD EPYC, Intel Xeon).", "single points in our DFT code, with searches for lower electronic states, by r²SCAN+rVV10, rev-vdW-DF2, RPBE, 5 runs (1 to 78 atoms): 237 to 1,044 s each on 16 vCPUs (AMD EPYC, Intel Xeon, Intel Xeon 6975P-C).", "HSE06+rVV10 single point in our DFT code, started from r²SCAN+rVV10's, with searches for lower electronic states, 3 runs (1 to 78 atoms): 30 to 41 s each on one H100.", "single points in our DFT code, with searches for lower electronic states, by r²SCAN+rVV10 (77 atoms): 1,027 s on 16 vCPUs (Intel Xeon).", "HSE06+rVV10 single point in our DFT code, started from r²SCAN+rVV10's, with searches for lower electronic states (77 atoms): 48 s on one H200.", "r²SCAN+rVV10 relaxation of the solid metal in our DFT code (1 atoms): 17 s on 8 vCPUs (AMD EPYC)."]}